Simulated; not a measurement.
{"formula": "C24H20I8N2", "space_group": "P-1", "property": "electric field gradients and quadrupole couplings", "method": {"name": "r²SCAN+rVV10", "program": "dft", "known_error": "In our tests on 74 crystals, 83 quadrupole couplings of various elements lay typically 10% from the measured ones, and within 25% four times in five, though small ones can be far off."}, "notes": ["The gradients are for atoms at rest. Vzz is the tensor's principal value of largest size. A coupling is the size of eQVzz/h, for the isotope's tabulated quadrupole moment Q (Stone, IAEA, INDC(NDS)-0833, 2021). A site's number counts its element's sites in the structure's order.", "Spin–orbit coupling is left out, which can move the gradients at and beside I. In our tests it moved some heavy elements' by next to nothing, and Bi's in Bi₂Se₃ by over half.", "Our tests had no ²H, and no ¹⁴N in a molecule. Where water or a CH₃, NH₃ or NH₄ group turns, a measured coupling is an average, and can be far smaller.", "The remaining notes are on the crystal's structure and ground state.", "With spin–orbit coupling a gap in r²SCAN+rVV10 is usually too narrow, so it needn't be nearer the real one than the gap without."], "caution": "Some of these results are doubtful; see the notes after them.", "values": {"sites": {"C1": {"Vzz_1e21_V_per_m2": 3.44, "asymmetry": 0.32}, "C2": {"Vzz_1e21_V_per_m2": 3.87, "asymmetry": 0.24}, "C3": {"Vzz_1e21_V_per_m2": 2.9, "asymmetry": 0.1}, "C4": {"Vzz_1e21_V_per_m2": 2.59, "asymmetry": 0.15}, "C5": {"Vzz_1e21_V_per_m2": 1.98, "asymmetry": 0.89}, "C6": {"Vzz_1e21_V_per_m2": -3.42, "asymmetry": 0.61}, "C7": {"Vzz_1e21_V_per_m2": 3.13, "asymmetry": 0.24}, "C8": {"Vzz_1e21_V_per_m2": -3.51, "asymmetry": 0.6}, "C9": {"Vzz_1e21_V_per_m2": 3.06, "asymmetry": 0.21}, "C10": {"Vzz_1e21_V_per_m2": -3.02, "asymmetry": 0.1}, "C11": {"Vzz_1e21_V_per_m2": 3.12, "asymmetry": 0.04}, "C12": {"Vzz_1e21_V_per_m2": 2.55, "asymmetry": 0.17}, "H1": {"Vzz_1e21_V_per_m2": 2.82, "asymmetry": 0.07, "isotope": "2H", "quadrupole_coupling_size_MHz": 0.195, "highest_NQR_line_MHz": 0.149}, "H2": {"Vzz_1e21_V_per_m2": 2.62, "asymmetry": 0.09, "isotope": "2H", "quadrupole_coupling_size_MHz": 0.181, "highest_NQR_line_MHz": 0.14}, "H3": {"Vzz_1e21_V_per_m2": 2.68, "asymmetry": 0.06, "isotope": "2H", "quadrupole_coupling_size_MHz": 0.185, "highest_NQR_line_MHz": 0.142}, "H4": {"Vzz_1e21_V_per_m2": 2.88, "asymmetry": 0.07, "isotope": "2H", "quadrupole_coupling_size_MHz": 0.199, "highest_NQR_line_MHz": 0.153}, "H5": {"Vzz_1e21_V_per_m2": 2.76, "asymmetry": 0.1, "isotope": "2H", "quadrupole_coupling_size_MHz": 0.191, "highest_NQR_line_MHz": 0.148}, "H6": {"Vzz_1e21_V_per_m2": 2.78, "asymmetry": 0.09, "isotope": "2H", "quadrupole_coupling_size_MHz": 0.192, "highest_NQR_line_MHz": 0.148}, "H7": {"Vzz_1e21_V_per_m2": 2.74, "asymmetry": 0.1, "isotope": "2H", "quadrupole_coupling_size_MHz": 0.189, "highest_NQR_line_MHz": 0.147}, "H8": {"Vzz_1e21_V_per_m2": 2.84, "asymmetry": 0.08, "isotope": "2H", "quadrupole_coupling_size_MHz": 0.196, "highest_NQR_line_MHz": 0.151}, "H9": {"Vzz_1e21_V_per_m2": 2.76, "asymmetry": 0.08, "isotope": "2H", "quadrupole_coupling_size_MHz": 0.19, "highest_NQR_line_MHz": 0.147}, "H10": {"Vzz_1e21_V_per_m2": 2.95, "asymmetry": 0.08, "isotope": "2H", "quadrupole_coupling_size_MHz": 0.204, "highest_NQR_line_MHz": 0.157}, "N": {"Vzz_1e21_V_per_m2": -2.63, "asymmetry": 0.24, "isotope": "14N", "quadrupole_coupling_size_MHz": 1.3, "highest_NQR_line_MHz": 1.05}, "I1": {"Vzz_1e21_V_per_m2": 60.9, "asymmetry": 0.07, "Vzz_axis": "towards a neighbouring I", "isotope": "127I", "quadrupole_coupling_size_MHz": 1013, "highest_NQR_line_MHz": 303}, "I2": {"Vzz_1e21_V_per_m2": 73.6, "asymmetry": 0.04, "Vzz_axis": "towards a neighbouring I", "isotope": "127I", "quadrupole_coupling_size_MHz": 1224, "highest_NQR_line_MHz": 367}, "I3": {"Vzz_1e21_V_per_m2": 141, "asymmetry": 0.03, "Vzz_axis": "towards a neighbouring I", "isotope": "127I", "quadrupole_coupling_size_MHz": 2347, "highest_NQR_line_MHz": 704}, "I4": {"Vzz_1e21_V_per_m2": 107, "asymmetry": 0.05, "Vzz_axis": "towards a neighbouring C", "isotope": "127I", "quadrupole_coupling_size_MHz": 1786, "highest_NQR_line_MHz": 536}}}, "structure": {"cell": {"a": 6.888, "b": 8.492, "c": 15.278, "alpha": 73.69, "beta": 82.41, "gamma": 64.26}, "sites": [["C", "2i", 0.0072, 0.4445, 0.0471], ["C", "2i", 0.0207, 0.1273, 0.318], ["C", "2i", 0.0077, 0.7893, 0.5334], ["C", "2i", 0.0756, 0.2504, 0.5317], ["C", "2i", 0.1075, 0.1756, 0.387], ["C", "2i", 0.0561, 0.5823, 0.7921], ["C", "2i", 0.0675, 0.4763, 0.8793], ["C", "2i", 0.1043, 0.1553, 0.155], ["C", "2i", 0.0967, 0.2561, 0.0665], ["C", "2i", 0.2765, 0.2554, 0.5159], ["C", "2i", 0.3078, 0.1828, 0.3723], ["C", "2i", 0.3921, 0.2231, 0.4363], ["H", "2i", -0.017, 0.2796, 0.5928], ["H", "2i", 0.1153, 0.9864, 0.3162], ["H", "2i", 0.1468, 0.8528, 0.667], ["H", "2i", 0.1651, 0.7918, 0.5212], ["H", "2i", 0.1112, 0.5267, 0.7332], ["H", "2i", 0.1362, 0.3319, 0.8873], ["H", "2i", 0.1711, 0.0093, 0.1728], ["H", "2i", 0.162, 0.1829, 0.0142], ["H", "2i", 0.3986, 0.1586, 0.31], ["H", "2i", 0.4531, 0.77, 0.5762], ["N", "2i", 0.0268, 0.2366, 0.224], ["I", "2i", 0.3535, 0.586, 0.2281], ["I", "2i", 0.3202, 0.9764, 0.8427], ["I", "2i", 0.3478, 0.7704, 0.032], ["I", "2i", 0.4126, 0.3092, 0.6136]], "relaxed_in": "r²SCAN+rVV10", "starting_structure": "a measured one from the Crystallography Open Database"}, "ground_state": {"method": "r²SCAN+rVV10", "program": "dft", "energy_above_hull_meV_per_atom": 180, "magnetic_order": "none"}, "notes_on_the_results": {"notes": ["By Löwdin's projections, I2's p orbital along the axis of Vzz holds 1.43 electrons, and the two across it 1.95 each on average; I3's p orbital along the axis of Vzz holds 1.08 electrons, and the two across it 1.97 each on average; I4's p orbital along the axis of Vzz holds 1.10 electrons, and the two across it 1.93 each on average. These counts move charge from anions to cations, so they compare only between sites with like neighbours, and to about 0.03 electron. In our tests such counts followed large changes of a gradient, but not always those of about 10%.", "Where the asymmetry is near 1, Vzz's sign and axis say little.", "The remaining notes are on the crystal's structure and ground state.", "The ground state's band edges weren't searched for again with spin–orbit coupling, so its gap with that may be too wide.", "In our tests on crystals of molecules, so narrow a gap in r²SCAN+rVV10 was typically 25 to 40% narrower than HSE06's, which may itself be too narrow."]}, "run_times": {"this_property": ["r²SCAN+rVV10 single point with electric field gradients (54 atoms, 72 k-points): 46 s on 16 vCPUs (Intel Xeon).", "r²SCAN+rVV10 single point (54 atoms, 72 k-points): 85 s on 16 vCPUs (Intel Xeon).", "Together these used 35 vCPU-minutes."]}}